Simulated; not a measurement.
{"molecule": "RuHCl2", "what": "The cross section and rate for the ionisation of dichlorohydridoruthenium by electrons, with its polarisability, in the gas", "formula": "HCl2Ru", "about": "Each species is calculated as one molecule in vacuum, in its lowest form found. Molecules are chosen to fill series, and some have never been made.", "series": ["The ions of MHCl2, in the gas", "The ions of RuCl2X, in the gas", "The ions of RuHₙCl2, in the gas", "The ions of RuH₃₋ₙClₙ, in the gas", "The ions of RuHClₙ, in the gas"], "method": {"structure": "The lowest form found of the neutral, a quartet, from starts that the learned potential OrbMol-v2 proposed. It was relaxed in ωB97X-D3(BJ), in PySCF.", "cross_section": "The binary-encounter-Bethe (BEB) model of Kim and Rudd (Phys. Rev. A 50, 3954), a formula with no fitted constant, on the binding and kinetic energies of Hartree–Fock orbitals from PySCF 2.15.1. Those are in def2-TZVP. The level with the largest share (90%) of the orbital that ωB97X-D3(BJ)'s ion lacks is moved to ωB97M-V's vertical ionisation energy, as is any that lies above that, and the others keep Hartree–Fock's energies, which are often too deep. The rates depend strongly on those levels, so they're rougher than the peak. It's the total over all the ions that a collision gives, but leaves out excitation followed by autoionisation. Orbitals of like energies are listed together. Atoms beyond Ne have that basis uncontracted, and SBKJC core potentials, after Huo and Kim (Chem. Phys. Lett. 319, 576). Ionisation from those cores is left out.", "on_G₀W₀'s_levels": "The same sum, on ωB97X-D3(BJ)'s orbitals in that basis, with their binding energies from PySCF's G₀W₀ (density-fitted, by analytic continuation), and with no level moved. Each estimates a band of the photoelectron spectrum, without spin–orbit coupling, though beyond about 20 eV a real band often breaks up into satellites. Levels that DFT puts deeper than 40 eV only keep DFT's energies, and are marked so. A level's make-up is Löwdin's, in the free atoms' orbitals. Each spin has levels of its own, which only roughly stand for the ion's multiplets.", "dipole_and_polarisability": "ωB97M-V without its VV10 term, in PySCF, with all electrons in x2c-TZVPPall and diffuse functions. The polarisability is the electronic part alone, from the dipole in small static fields."}, "checks_against_measurements": ["On 1 measured peak cross section of a transition metal's compound, BEB on Hartree–Fock's levels is off by 0.30 Å² (2.0%), but that is too few to judge. BEB on G₀W₀'s levels is off by 9.7%.", "The rates, and the cross sections away from the peak, aren't checked.", "On 23 measured first photoelectron bands of transition metals' compounds (mostly closed shells), G₀W₀ is off by a mean of 0.25 eV (2.6%) and at most 0.7 eV, which passes the limit of 5% that was set beforehand. Their deeper levels aren't checked.", "On 16 measured polarisabilities (of hydrides, halides, three metallocenes and OsO4), ωB97M-V is off by a mean of 0.31 Å³ (3.6%), which passes the limit of 6% that was set beforehand, as do its trends. It had no case like this one, so this counts as unchecked."], "vertical_ionisation_energy_eV": {"ωB97M-V": 10.17, "PBE0-D3(BJ)": 9.88, "r²SCAN-D4": 9.66, "B2GP-PLYP-D3(BJ)": 9.91, "CCSD(T)": 9.97}, "Hartree–Fock_orbitals_[binding_eV,kinetic_eV,electrons]": [[11.8, 34.9, 2], [12.3, 23.8, 2], [12.3, 33.2, 1], [12.9, 23.0, 4], [13.1, 26.2, 2], [13.1, 66.0, 1, "moved to the ionisation energy"], [15.0, 24.1, 1], [15.3, 70.9, 1], [15.6, 30.0, 1], [16.4, 58.7, 1], [17.3, 50.4, 1], [17.5, 63.1, 2], [29.0, 15.7, 3], [29.5, 15.8, 1], [59.2, 60.6, 2], [60.3, 60.1, 1], [66.1, 60.0, 2], [67.5, 60.5, 1], [87.8, 37.5, 1], [93.4, 37.2, 1]], "BEB_cross_section_Å²": {"12 eV": 0.0901, "15 eV": 1.33, "20 eV": 4.02, "30 eV": 7.56, "50 eV": 10.4, "70 eV": 11.0, "100 eV": 10.7, "200 eV": 8.52, "500 eV": 5.03, "1000 eV": 3.06}, "its_peak": {"eV": 74, "Å²": 11.0}, "BEB_rate_coefficient_for_Maxwellian_electrons_m³_per_s": {"kT = 2 eV": {"value": 1.8e-16, "with_the_methods'_highest_and_lowest_ionisation_energies": [1.8e-16, 1.9e-16]}, "kT = 3 eV": {"value": 1.8e-15, "with_the_methods'_highest_and_lowest_ionisation_energies": [1.8e-15, 1.9e-15]}, "kT = 5 eV": {"value": 1.3e-14, "with_the_methods'_highest_and_lowest_ionisation_energies": [1.3e-14, 1.4e-14]}, "kT = 10 eV": {"value": 7.5e-14, "with_the_methods'_highest_and_lowest_ionisation_energies": [7.5e-14, 7.5e-14]}}, "on_G₀W₀'s_levels": {"G₀W₀_levels_[binding_eV,kinetic_eV,electrons,make-up]": [[10.2, 65.0, 1, "95% Ru 4d"], [10.5, 46.9, 2, "68% Cl 3p, 32% Ru 4d"], [11.0, 45.1, 1, "47% Ru 4d, 24% Cl 3p"], [11.6, 24.0, 2, "94% Cl 3p"], [11.7, 59.3, 1, "79% Ru 4d, 21% Cl 3p"], [12.3, 25.5, 3, "90% Cl 3p"], [12.3, 32.1, 1, "78% Cl 3p, 21% Ru 4d"], [12.5, 27.0, 2, "88% Cl 3p"], [13.2, 28.8, 1, "48% H 1s, 25% Ru 4d"], [14.0, 47.6, 3, "64% Ru 4d, 23% Cl 3p"], [14.3, 35.1, 1, "57% Cl 3p, 33% Ru 4d"], [15.0, 40.1, 1, "50% Cl 3p, 42% Ru 4d"], [24.7, 15.9, 3, "94% Cl 3s"], [25.2, 15.8, 1, "85% Cl 3s"], [54.0, 60.5, 3, "99% Ru 4p", "DFT's"], [56.2, 60.5, 2, "100% Ru 4p", "DFT's"], [57.3, 60.5, 1, "99% Ru 4p", "DFT's"], [77.7, 37.6, 1, "98% Ru 4s", "DFT's"], [80.0, 37.6, 1, "98% Ru 4s", "DFT's"]], "BEB_cross_section_Å²": {"12 eV": 0.307, "15 eV": 2.12, "20 eV": 5.3, "30 eV": 9.28, "50 eV": 12.3, "70 eV": 12.8, "100 eV": 12.4, "200 eV": 9.79, "500 eV": 5.73, "1000 eV": 3.47}, "its_peak": {"eV": 71, "Å²": 12.8}, "BEB_rate_coefficient_for_Maxwellian_electrons_m³_per_s": {"kT = 2 eV": 2.9e-16, "kT = 3 eV": 2.7e-15, "kT = 5 eV": 1.8e-14, "kT = 10 eV": 9.4e-14}, "agreement": "Its first level, at 10.17 eV, is within 1% of ωB97M-V's vertical ionisation energy. Its peak is 17% above that on Hartree–Fock's levels, and its rate at kT = 3 eV is 48% above theirs."}, "in_ωB97M-V": {"dipole_moment_D": 0.35, "mean_polarisability_Å³": 10.2}, "atoms_in_ωB97X-D3(BJ)_Å": "Ru 0.000 0.000 0.000; H 0.409 -1.464 0.281; Cl -2.140 -0.342 0.434; Cl 2.053 0.654 -0.488", "run_times": ["ωB97X-D3(BJ) relaxations of a neutral species, with its vibrations, and its single points in four functionals and with spin–orbit coupling, and its ions at that structure, its Hartree–Fock orbitals and its dipole in small fields, in PySCF (4 atoms): 461 s on 4 vCPUs (Intel Xeon).", "ωB97X-D3(BJ) single points of a neutral and its cation, with the neutral's Hartree–Fock orbitals and G0W0 levels, in PySCF (4 atoms): 64 s on 4 vCPUs (Intel Xeon)."]}